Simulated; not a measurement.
{"subject": "β-Ga₂O₃ with Nb on 2.5% of the Ga sites (9.5×10²⁰ cm⁻³)", "series": ["Dopants on 2.5% of the Ga sites of β-Ga₂O₃ (9.5×10²⁰ cm⁻³)", "Nb on Ga in β-Ga₂O₃"], "host": {"name": "β-Ga₂O₃", "space_group": "C2/m", "conventional_vectors_ang": {"a": [12.256, 0.0, 0.005], "b": [0.0, 3.04, 0.0], "c": [-1.389, 0.0, 5.641]}, "about": "Its lattice was relaxed beforehand in our DFT code, with r²SCAN.", "conduction_edge_at": "Γ", "valence_edge_at": "a point 0.70 Å⁻¹ from Γ"}, "cell": {"about": "One neutral dopant in a periodic cell with the undoped lattice, so the dopants form an ordered array, all of them substitutional, with no pairs, clusters or compensating defects. It doesn't show whether so much can be dissolved, or how much of it would be active in a real sample. In particular, one neutral dopant can't form a negative DX centre by taking another's electron.", "formula": "Ga39O60Nb", "nearest_dopants_apart_ang": 10.6, "vectors_ang": [[4.74, 7.599, 5.643], [-4.74, 7.599, -5.643], [-2.777, 0.0, 11.282]]}, "structure": {"method": "r²SCAN in VASP 6.6.1 (our patched build), on a k-mesh of 3×3×3, through Γ, with our own optimiser. PBEsol first relaxed 12 starts with no symmetry in a cell of 60 atoms: the dopant on each of the 2 distinct sites, and on the best one or two, with its neighbours moved out or in, with a bond broken in either of two ways, and shaken. r²SCAN then relaxed the lowest few there, each with the symmetry that it nearly had, and the best once more with no symmetry and a bond stretched. That search was repeated in a cell of 30 atoms, where free electrons cost more, and its best form, if new, was tried too. The lowest, and up to five others that might be lower at this concentration, were then relaxed in this cell. A form with less symmetry is taken only if it's lower by about 0.03 eV. In r²SCAN, a dopant whose valence differs from the replaced atom's began with a moment, and unless one is given lost it, or was lower without it. A hybrid's own relaxation, which wasn't run, might trap a carrier that this leaves free.", "known_error": "The search can miss a lower form for a dopant with two or more spare electrons. ", "site": "Ga 4i, beside 6 O", "point_group": "m", "keeps_the_site's_symmetry": true, "dopant's_move_ang": 0.05, "bonds_ang": ["O 1.979", "O 2.027", "O 2.027", "O 2.072", "O 2.158", "O 2.158"], "the_replaced_atom's_bonds_ang": ["O 1.938", "O 1.945", "O 1.945", "O 2.012", "O 2.073", "O 2.073"], "atoms_near_the_dopant_ang": ["Nb 0.000 0.000 0.000", "O 1.955 0.000 0.307", "O -0.389 1.612 1.166", "O -0.390 -1.612 1.166", "O -1.943 0.000 -0.720", "O 0.143 1.605 -1.435", "O 0.143 -1.605 -1.435", "Ga -0.021 3.112 -0.044", "Ga -0.021 -3.112 -0.044", "Ga -1.759 -1.552 -2.155", "Ga -1.759 1.552 -2.155", "O 1.072 0.000 3.142", "Ga 0.081 1.542 2.953", "Ga 0.081 -1.542 2.953", "Ga -3.301 0.000 0.595", "Ga 2.950 -1.562 0.600", "Ga 2.950 1.562 0.600", "O 2.444 0.000 -2.434", "Ga 1.476 1.536 -2.758", "Ga 1.476 -1.536 -2.758", "O -1.369 0.000 -3.261", "O 1.888 -3.038 0.305", "O 1.888 3.038 0.305", "O -2.755 0.000 2.347", "O -1.921 -3.046 -0.731", "O -1.920 3.046 -0.731"], "other_forms": [{"energy_over_it_eV": 0.66, "site": "Ga 4i, beside 4 O", "point_group": "m", "keeps_the_site's_symmetry": true, "dopant's_move_ang": 0.37, "bonds_ang": ["O 1.865", "O 1.912", "O 1.977", "O 1.977"]}]}, "bands": {"method": "Each method is a self-consistent run in VASP 6.6.1 (our patched build) on the structure above, with a Gaussian smearing of 0.08 eV and no spin–orbit coupling. Our own script unfolds its orbitals by projecting them on the host's Bloch states. A doped cell's band edge is where most of the weight of the host's edge state has gone, so the dopant's own states may lie in the gap beyond it. Where the dopant splits degenerate states, an edge or valley is the mean of those that fold onto one k-point of the cell. Changes are from the same cell with no dopant, and an edge's own shift is against the mean potential at the cores of the host's atoms beyond the dopant's neighbours. A share on an atom is that of the weight within all the atoms' spheres. Carriers count as free where over half of their orbital (or 35%, if that gives a whole number of them) lies on the host's few states nearest the edge, or nearly all on its nearest dozen, and the edge itself holds some. Two filled orbitals that share one such state evenly count as one. The plane waves reach 430 eV, with the PAW files Ga_d_GW, Nb_sv and O_GW. The undoped host's Fermi surface for that many carriers comes from fine k-meshes of its primitive cell, in the same method, at 0 K, and gives the rigid bands' values. The unfolded band's shift and slope at one pair of k-points then give the values with the dopant, and those with the same carriers in a uniform background in its place. Those points lie away from the array's Bragg planes, on HSE06's surface for the nearest of 0.5, 1, 2 or 3 carriers in the cell. An ordered array also slows an orbital just by mixing in the host's states that it folds nearby, as a random alloy wouldn't. So the slope is divided by that which the same mixture of up to 14 of the nearest would have in the rigid bands. The Fermi level and the edges keep the array's repulsion between those states, except among nearly level ones, whose mean is taken. The optical mass is ne²/ε₀ωp², with ωp unscreened, so a measured plasma edge lies lower by about √ε∞. It has no enhancement by phonons. None of these functionals has the carriers' dynamical screening, which narrows a real doped crystal's gap, and only the hybrid has part of their exchange. The absorption edge is the lowest vertical transition that the carriers don't block, whether or not it's allowed, with no excitons or band tails. The band that holds no carriers is taken to shift as its edge does. Levels are from the doped cell's valence edge, and their ranges are over the k-points that were run. The dopant's own are the states with over a quarter of their weight on it, within the energies that were looked at.", "known_error": "The masses missed our check against measured plasma energies: for 10 pairs of host and dopant, HSE06's median error was 32%, and the meta-GGAs' 19 to 34%. In HSE06, Mo in In₂O₃ got no mass, and counts as a miss. P in Ge was within 1%, Sn in In₂O₃ about 10% too light, C in GaAs 45% too heavy, and Nb in SrTiO₃ 65% too light. Two labs' masses for Al in ZnO themselves differ by a factor of 1.8. The rise of the absorption edge, or of the Fermi level over the valence edge, missed our check: for 10 donors in oxides and GaN, HSE06's was always above the measured one, by a median of 0.24 eV, or 82%, and the meta-GGAs' by 0.23 to 0.29 eV. It had the right order in 39 of the 41 pairs of one lab's samples that differ by over 0.05 eV. The gap's narrowing by carriers missed our check: for Si in β-Ga₂O₃ and Zn in GaAs, HSE06 gave only about 12% of that inferred from measurements, and the meta-GGAs about 5%. Which of a dopant's carriers are bound, and its own levels, weren't checked against measurements, and one dopant in a cell can't be a mixture of charge states. Mo on 6.25% of In₂O₃'s In sites has no free electrons here in HSE06, though measured Mo-doped films have 2 to 5×10²⁰ cm⁻³. In our tests on F in ZnO and Al in Si, a cutoff of 620 eV with finer grids moved the meta-GGAs' change of gap, Fermi level and mass by at most 1%. For Al in 54 atoms of Si, a finer k-mesh moved HSE06's by 3%, 1% and under 1%. The array's shape matters. For 147 dopants in two shapes of cell, scaled to one concentration, r²SCAN's change of gap differed by a median of 0.012 eV (28% of it), and for one in ten by over 0.04 eV, or more than its own size. Between two shapes of cell, for 120 donors and acceptors in r²SCAN, the dopant's effect on the Fermi level differed by a median of 0.006 eV (2% of its depth), and for one in ten by over 0.04 eV (9%). Its effect on the mass differed by under 4% of the mass for nine in ten. ", "r²SCAN, a meta-GGA": {"k_mesh": "3×3×3, through Γ", "spin": "It was started with a moment, and the array's moments are all parallel. An edge's level is the two spins' mean.", "outcome": "States that aren't host-like lie at the Fermi level and pin it, so each dopant gives about 0.55 free electrons to the host's conduction band, or 5.2×10²⁰ cm⁻³. That is our estimate of what the band holds once it has one Fermi level with those states, whose own levels are held fixed. The run's coarse k-mesh counts 0.78. It's more sensitive still to the dopant's bonds, which are r²SCAN's in every method. ", "undoped_gap_eV": 2.964, "gap_change_eV": 0.096, "conduction_edge": {"shift_eV": 0.055, "weight_kept_percent": 85, "on_the_dopant_percent": 6.1, "split_in_the_majority_spin_between": [{"shift_eV": -0.131, "weight_percent": 12}, {"shift_eV": 0.063, "weight_percent": 85}], "minority_spin_over_majority_eV": -0.015}, "valence_edge": {"shift_eV": -0.041, "weight_kept_percent": 97, "on_the_dopant_percent": 0.0, "minority_spin_over_majority_eV": 0.001}, "free_electrons": {"with_the_dopant": {"fermi_level_above_the_conduction_edge_eV": 0.754, "fermi_level_above_the_valence_edge_eV": 3.813, "absorption_edge's_rise_eV": 0.85}, "undoped_with_rigid_bands": {"fermi_level_above_the_conduction_edge_eV": 0.754, "absorption_edge's_rise_eV": 0.754, "optical_mass_in_electron_masses": 0.375, "optical_mass_by_axis": {"along a": 0.382, "along b": 0.376, "normal to a and b": 0.366}, "unscreened_plasma_energy_eV": 1.39, "states_at_the_fermi_level_per_eV_cm3": 1.2e+21}, "rigid_bands'_change_with_spin_orbit_coupling": {"fermi_level's_depth_eV": 0.0, "optical_mass_percent": 0}}, "impurity_bands_in_the_gap": [{"spin": "majority", "mean_eV": 2.89, "range_eV": [2.87, 2.9], "filled_percent": 100, "on_the_dopant_percent": 79, "on_its_neighbours_percent": 9, "can_hold_electrons": 1}], "dopant's_own_levels": [{"shell": "d", "lies": "in the gap", "spin": "majority", "mean_eV": 2.89, "range_eV": [2.87, 2.9], "filled_percent": 100, "on_the_dopant_percent": 79}, {"shell": "d", "lies": "in the conduction band", "spin": "majority", "mean_eV": 3.82, "range_eV": [3.81, 3.82], "filled_percent": 23, "on_the_dopant_percent": 76}, {"shell": "d", "lies": "in the conduction band", "spin": "majority", "mean_eV": 4.13, "range_eV": [4.12, 4.14], "filled_percent": 0, "on_the_dopant_percent": 76}, {"shell": "d", "lies": "in the conduction band", "spin": "majority", "mean_eV": 4.14, "range_eV": [4.14, 4.15], "filled_percent": 0, "on_the_dopant_percent": 78}, {"shell": "d", "lies": "in the conduction band", "spin": "minority", "mean_eV": 4.84, "range_eV": [4.62, 5.16], "filled_percent": 0, "on_the_dopant_percent": 68}], "energies_looked_at_eV": [-1.2, 6.6], "notes": ["We couldn't follow the unfolded band at the sampled k-points, where the dopant mixes strongly with it or another band crosses it, so it's given no mass, and its Fermi level takes the host's band as rigid beyond the edge."]}, "TASK, a meta-GGA made for band gaps": {"k_mesh": "3×3×3, through Γ", "spin": "It was started with a moment, and the array's moments are all parallel. An edge's level is the two spins' mean.", "outcome": "The dopant mixes so strongly with the host's conduction band that its electrons are neither clearly free nor clearly bound, so they are given no number, Fermi level or mass.", "moment_bohr_magnetons": {"cell": 1.67, "in_the_dopant's_sphere": 1.31, "in_its_neighbours'": -0.09}, "undoped_gap_eV": 4.059, "gap_change_eV": 0.092, "conduction_edge": {"shift_eV": 0.064, "weight_kept_percent": 88, "on_the_dopant_percent": 4.5, "split_in_the_majority_spin_between": [{"shift_eV": -0.139, "weight_percent": 9}, {"shift_eV": 0.06, "weight_percent": 88}], "minority_spin_over_majority_eV": 0.008}, "valence_edge": {"shift_eV": -0.027, "weight_kept_percent": 99, "on_the_dopant_percent": 0.1, "minority_spin_over_majority_eV": 0.0}, "impurity_bands_in_the_gap": [{"spin": "majority", "mean_eV": 3.96, "range_eV": [3.95, 3.97], "filled_percent": 100, "on_the_dopant_percent": 81, "on_its_neighbours_percent": 8, "can_hold_electrons": 1}], "dopant's_own_levels": [{"shell": "d", "lies": "in the gap", "spin": "majority", "mean_eV": 3.96, "range_eV": [3.95, 3.97], "filled_percent": 100, "on_the_dopant_percent": 81}, {"shell": "d", "lies": "in the conduction band", "spin": "majority", "mean_eV": 4.68, "range_eV": [4.63, 4.72], "filled_percent": 64, "on_the_dopant_percent": 72}, {"shell": "d", "lies": "in the conduction band", "spin": "majority", "mean_eV": 5.19, "range_eV": [5.18, 5.2], "filled_percent": 0, "on_the_dopant_percent": 77}, {"shell": "d", "lies": "in the conduction band", "spin": "majority", "mean_eV": 5.2, "range_eV": [5.19, 5.21], "filled_percent": 0, "on_the_dopant_percent": 81}, {"shell": "d", "lies": "in the conduction band", "spin": "minority", "mean_eV": 6.69, "range_eV": [6.35, 7.13], "filled_percent": 0, "on_the_dopant_percent": 57}], "energies_looked_at_eV": [-1.2, 7.7]}, "LAK, a meta-GGA made for gaps and bonding": {"k_mesh": "3×3×3, through Γ", "spin": "It was started with a moment, and the array's moments are all parallel. An edge's level is the two spins' mean.", "outcome": "States that aren't host-like lie at the Fermi level and pin it, so each dopant gives about 0.48 free electrons to the host's conduction band, or 4.6×10²⁰ cm⁻³. That is our estimate of what the band holds once it has one Fermi level with those states, whose own levels are held fixed. The run's coarse k-mesh counts 0.64. It's more sensitive still to the dopant's bonds, which are r²SCAN's in every method. ", "moment_bohr_magnetons": {"cell": 1.38, "in_the_dopant's_sphere": 1.08, "in_its_neighbours'": 0.01}, "undoped_gap_eV": 3.245, "gap_change_eV": 0.103, "conduction_edge": {"shift_eV": 0.065, "weight_kept_percent": 93, "on_the_dopant_percent": 2.8, "minority_spin_over_majority_eV": -0.005}, "valence_edge": {"shift_eV": -0.038, "weight_kept_percent": 98, "on_the_dopant_percent": 0.0, "minority_spin_over_majority_eV": 0.001}, "free_electrons": {"with_the_dopant": {"fermi_level_above_the_conduction_edge_eV": 0.66, "fermi_level_above_the_valence_edge_eV": 4.008, "absorption_edge's_rise_eV": 0.762, "optical_mass_in_electron_masses": 0.378, "unscreened_plasma_energy_eV": 1.29}, "undoped_with_rigid_bands": {"fermi_level_above_the_conduction_edge_eV": 0.681, "absorption_edge's_rise_eV": 0.681, "optical_mass_in_electron_masses": 0.37, "optical_mass_by_axis": {"along a": 0.376, "along b": 0.371, "normal to a and b": 0.363}, "unscreened_plasma_energy_eV": 1.31, "states_at_the_fermi_level_per_eV_cm3": 1.2e+21}}, "conduction_band_at_the_level_that_0.5_electrons_for_each_dopant_would_reach": {"slope_over_the_undoped_band's": 0.98, "with_only_the_seven_nearest_put_down_to_the_array": 0.98, "with_the_array's_own_slowing": 0.97, "weight_kept_percent": 97, "on_the_dopant_percent": 1.0, "mostly_in_its_shell": "d", "on_the_replaced_atom_when_undoped_percent": 1.4}, "impurity_bands_in_the_gap": [{"spin": "majority", "mean_eV": 3.07, "range_eV": [3.06, 3.07], "filled_percent": 100, "on_the_dopant_percent": 80, "on_its_neighbours_percent": 9, "can_hold_electrons": 1}], "dopant's_own_levels": [{"shell": "d", "lies": "in the gap", "spin": "majority", "mean_eV": 3.07, "range_eV": [3.06, 3.07], "filled_percent": 100, "on_the_dopant_percent": 80}, {"shell": "d", "lies": "in the conduction band", "spin": "majority", "mean_eV": 4.01, "range_eV": [4.0, 4.02], "filled_percent": 36, "on_the_dopant_percent": 75}, {"shell": "d", "lies": "in the conduction band", "spin": "majority", "mean_eV": 4.52, "range_eV": [4.51, 4.54], "filled_percent": 0, "on_the_dopant_percent": 72}, {"shell": "d", "lies": "in the conduction band", "spin": "majority", "mean_eV": 4.54, "range_eV": [4.53, 4.55], "filled_percent": 0, "on_the_dopant_percent": 80}, {"shell": "d", "lies": "in the conduction band", "spin": "minority", "mean_eV": 5.41, "range_eV": [5.03, 5.7], "filled_percent": 0, "on_the_dopant_percent": 67}], "energies_looked_at_eV": [-1.2, 6.8]}, "no_result": {"HSE06": "It wasn't run in this cell."}}, "run_times": ["PBEsol relaxation of a doped cell in VASP, 24 runs (30 to 60 atoms): 117 to 1,281 s each on 8 vCPUs (AMD EPYC, Intel Xeon).", "r²SCAN relaxation of a doped cell in VASP, 18 runs (30 to 100 atoms): 662 to 7,208 s each on 32 vCPUs (AMD EPYC, Intel Xeon).", "r²SCAN bands of the doped cell in VASP (100 atoms): 1,602 s on 32 vCPUs (AMD EPYC).", "r²SCAN bands of the undoped cell in VASP (100 atoms): 1,295 s on 32 vCPUs (AMD EPYC).", "r²SCAN bands of the undoped cell with carriers in a uniform background in VASP (100 atoms): 778 s on 32 vCPUs (Intel Xeon).", "TASK bands of the doped cell in VASP (100 atoms): 2,587 s on 32 vCPUs (AMD EPYC).", "TASK bands of the undoped cell in VASP (100 atoms): 1,271 s on 32 vCPUs (AMD EPYC).", "LAK bands of the doped cell in VASP (100 atoms): 4,475 s on 32 vCPUs (AMD EPYC).", "LAK bands of the undoped cell in VASP (100 atoms): 1,454 s on 32 vCPUs (AMD EPYC).", "r²SCAN stress of the doped cell in VASP (100 atoms): 2,594 s on 32 vCPUs (AMD EPYC).", "r²SCAN stress of the undoped cell in VASP (100 atoms): 1,698 s on 32 vCPUs (AMD EPYC)."]}